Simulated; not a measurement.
{"formula": "Sr2GeSe2S2", "space_group": "Ama2", "property": "Bader charges", "method": {"name": "r²SCAN+rVV10, with Bader's analysis of the density", "program": "our DFT code", "known_error": "In our tests on over 100 crystals, our DFT code's and VASP's mean charges of an element differed by 0.01 e in the median, and by about 0.3 e at most, in perchlorates, where our DFT code's match a calculation with all the electrons."}, "notes": ["A Bader charge is not an oxidation state: in a salt it's usually smaller, and in an alloy it also counts how the atoms share the space.", "Our own script averages the atoms' charges, and gives any maximum of the density on a bond between two like atoms of a non-metal or metalloid to those atoms.", "The remaining notes are on the crystal's structure and ground state.", "The gap in r²SCAN+rVV10 is typically 20 to 30% too narrow, by our tests."], "structure": {"cell": {"a": 10.034, "b": 10.278, "c": 7.245}, "sites": [["Sr", "4a", 0, 0, 0], ["Sr", "4b", 0.25, 0.1815, 0.4553], ["Ge", "4b", 0.25, 0.2818, 0.9604], ["Se", "8c", 0.0583, 0.2917, 0.1479], ["S", "4b", 0.25, 0.0867, 0.8275], ["S", "4b", 0.25, 0.4295, 0.7341]], "relaxed_in": "r²SCAN+rVV10", "starting_structure": "a calculated one, made by putting other elements into a structure from the Materials Project or the Crystallography Open Database and relaxing it with the learned potential PET-OMat"}, "values": {"mean_charges_e": {"Sr": 1.55, "Ge": 1.21, "Se": -1.01, "S": -1.14}, "mean_basin_volumes_Å3": {"Sr": 19.6, "Ge": 13.8, "Se": 36.4, "S": 30.5}}, "ground_state": {"method": "r²SCAN+rVV10", "program": "our DFT code", "energy_above_hull_meV_per_atom": 0, "magnetic_order": "none"}, "run_times": {"this_property": ["Our DFT code, r²SCAN+rVV10 single point with Bader charges (14 atoms, 108 k-points): 54 s on 4 vCPUs (AMD EPYC)."]}}